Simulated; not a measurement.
{"formula": "AgPuO3", "space_group": "Pnma", "property": "magnetic ordering temperature, exchange couplings and magnons", "method": {"name": "r²SCAN+U (U = 1 eV on Pu) fit to collinear orders' energies, with a classical Monte Carlo", "program": "The DFT code and UppASD 6.0.2", "known_error": "Our tests had too few crystals with such spins to give its error."}, "notes": ["The couplings are from the energies of collinear orders, with the relaxed crystal held. 20 runs were made, in cells of up to 40 atoms. The k-meshes have 32 to 72 points.", "The Curie–Weiss temperature is much rougher than an ordering temperature, and can have the wrong sign where couplings compete.", "With the same couplings, quantum spins S would have mean-field and Curie–Weiss temperatures (S + 1)/S times as large as these classical ones.", "With a U the couplings and magnons may still be too strong. Classical spins order too low, which can hide that in the temperature.", "The remaining notes are on the crystal's structure and ground state.", "An order of f orbitals can distort a crystal far more here than it really does.", "r²SCAN+U can choose the wrong magnetic order, or give one to a crystal that really has none."], "caution": "The crystal's structure or ground state is in some doubt; see the notes after the results.", "structure": {"cell": {"a": 6.024, "b": 8.164, "c": 5.703}, "sites": [["Ag", "4c", 0.0022, 0.25, 0.4831], ["Pu", "4a", 0, 0, 0], ["O", "4c", 0.4879, 0.25, 0.6208], ["O", "8d", 0.2535, 0.5652, 0.7385]], "relaxed_in": "r²SCAN+U (U = 1 eV on Pu)", "starting_structure": "a calculated one from the Open Quantum Materials Database"}, "values": {"curie_temperature_K": null}, "ground_state": {"method": "r²SCAN+U", "program": "dft", "energy_above_hull_meV_per_atom": 140, "magnetic_order": "ferromagnetic"}, "notes_on_the_results": {"notes": ["Because of the f moments of Pu, none of the figures below is given as a value.", "They are fitted to E = −Σ J e·e over pairs of unit vectors, so a positive J favours parallel spins. There are 10 couplings, out to 8.3 Å, which take in those of longer bonds. The fit has no separate term for one bond within that reach, at 8.30 Å, so its coupling is either missing or taken in by others. The fit misses the energies by 0.04 meV per spin, where those energies span 27 meV per spin. The spins are Pu 3.0 μB, by the orders' net moments. Spin–orbit coupling is left out, and the functional describes the f moments of Pu badly, so what follows may be far from the truth.", "The chief couplings in meV, each with the first atom's number of such neighbours: Pu–Pu +7.18 (2 at 4.08 Å), +3.07 (4 at 4.15 Å), +0.27 (2 at 5.70 Å), +0.52 (4 at 5.82 Å), +0.46 (4 at 5.82 Å), −0.16 (2 at 6.02 Å), +0.05 (4 at 7.01 Å), +0.05 (4 at 7.28 Å), +0.15 (2 at 8.16 Å), +0.74 (2 at 8.30 Å).", "All of one atom's couplings add up to: Pu +33.0 meV.", "In the model this order is stable against every small turn, so no spiral, canting or other order lies lower.", "In a classical Monte Carlo (UppASD) it orders at 97 K, against 128 K in mean field. The Curie–Weiss temperature is +128 K for these classical spins.", "Magnons, by UppASD's linear spin-wave theory without anisotropy: their band is 36 meV wide, and the stiffness D of ħω = Dq² is 79 meV Å², the geometric mean of three principal values that run from 65 to 110. That is an exchange stiffness A of 1.4 pJ/m.", "The remaining notes are on the crystal's structure and ground state.", "The crystal's relaxation moved far from the starting structure.", "The ground state's moments on plutonium are the spins alone, without the orbital moments that spin–orbit coupling brings. The real moments on plutonium, and their order, may be quite different, or they may vanish.", "The gap depends on the magnetic order: on the k-points of the final runs in r²SCAN+U, an order with opposed spins at +7.9 meV per Pu has a gap about 0.3 eV wider than the given order's."]}, "run_times": {"this_property": ["r²SCAN+U single point, 19 runs (spin-polarised): from 52 s (20 atoms, 72 k-points) to 5.3 min (40 atoms, 36 k-points) on 16 vCPUs (Intel Xeon), summing to 54 min.", "r²SCAN+U single point (20 atoms, 72 k-points, spin-polarised): 2.4 min on 4 vCPUs (Intel Xeon).", "UppASD, classical Heisenberg Monte Carlo temperature scan with the model's ground state and spin waves (4 spins and 60 couplings per cell, supercells of some thousands of spins): 15 s on 16 vCPUs (AMD EPYC).", "Together these used 15 vCPU-hours."]}}